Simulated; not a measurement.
{"formula": "Na2BaU2O7", "space_group": "I4/mmm", "property": "orbital make-up of the electronic states", "method": {"name": "r²SCAN+U (U = 1 eV on uranium), with Löwdin's projections of the states", "program": "dft", "known_error": "We haven't tested it with a U on an f shell, and without a U another choice of orbitals often changes a share by 10 to 60% of itself, and typically moves a centre by 0.1 eV, or by 0.3 for an early metal's d and 0.7 for a metal's p."}, "notes": ["The DFT code projects the states on free atoms' orbitals, made orthogonal by Löwdin's method, and our own script averages over energy, so counts and shares are approximate.", "A shell's centre is the mean energy of the middle 80% of its filled states, over all its element's atoms, and its marks are the means around their 10% and 90% points. Its count includes its share of the bonds, so a formally empty shell has one too.", "What a shell has below the lowest energy that is counted, as in the 2s bands of N, O and F, is left out, so its count can be short.", "Energies are from the valence-band top, and states are counted down to −12 eV, or −17 for Ba 5p. A shell may have gaps between its marks, so its centre is a mean and needn't be a level. Weight in a distant band can pull a mark far out, and the centre too.", "The U lowers the filled states of the shell that it acts on and raises the empty ones, so these figures depend on its size.", "In reality the 5f states of U are much changed by spin–orbit coupling and by correlation, which are left out, so their figures are only a rough guide.", "The shares of the highest filled and the lowest empty state are means over any states that are degenerate with them. Those within 0.3 eV can differ, since a flatter band nearby can outweigh that state.", "The rest of the states lies in shells that aren't named, such as most elements' outer s, or in no orbital, as between the atoms. Most metals' empty p shells aren't projected on, so their neighbours' counts and shares take in part of that weight.", "The empty d shell of Ba is projected on for the shares, and not for the counts.", "The d shells of Ba and U are wide enough to take in part of the neighbours' states, so their weight in the filled states can be too high.", "These states are calculated without spin–orbit coupling, which would split Ba 5p.", "The remaining notes are on the crystal's structure and ground state.", "The ground state's moments on uranium are the spins alone, without the orbital moments that spin–orbit coupling brings. The real moments on uranium, and their order, may be quite different, or they may vanish.", "In our tests on UO₂, CeO₂ and CeF₃, the gap in r²SCAN+U was about 1 to 3 eV too narrow (against the measured gaps in Chen and Kaltsoyannis, J. Phys. Chem. C 126, 11426, 2022; Lukens et al., Chemical Science, 2023; and Itoh et al., Journal of Luminescence, 2009).", "With spin–orbit coupling a gap in r²SCAN+U is usually too narrow, so it needn't be nearer the real one than the gap without.", "r²SCAN+U can choose the wrong magnetic order, or give one to a crystal that really has none."], "caution": "The crystal's structure or ground state is in some doubt; see the notes after the results.", "structure": {"cell": {"a": 4.37, "c": 20.006}, "sites": [["Na", "4d", 0, 0.5, 0.25], ["Ba", "2a", 0, 0, 0], ["U", "4e", 0, 0, 0.3907], ["O", "2b", 0, 0, 0.5], ["O", "4e", 0, 0, 0.29], ["O", "8g", 0, 0.5, 0.0987]], "relaxed_in": "r²SCAN+U (U = 1 eV on uranium)", "starting_structure": "a calculated one from the Alexandria database"}, "values": {"filled_shells": {"Ba 5p": {"electrons_per_atom": 5.9, "centre_eV": -11.93, "lower_mark_eV": -12.0, "upper_mark_eV": -11.2}, "U 6d": {"electrons_per_atom": 1.6, "centre_eV": -3.83, "lower_mark_eV": -4.7, "upper_mark_eV": -2.8}, "U 5f": {"electrons_per_atom": 2.6, "centre_eV": -1.55, "lower_mark_eV": -3.3, "upper_mark_eV": 0.0}, "O 2p": {"electrons_per_atom": 4.8, "centre_eV": -2.81, "lower_mark_eV": -4.3, "upper_mark_eV": -1.6}}, "shares_within_0.3_eV_of_the_valence_band_top_percent": {"U 5f": 99}, "shares_within_0.3_eV_of_the_conduction_band_bottom_percent": {"U 5f": 90, "O 2p": 4, "U 6d": 3, "Ba 5d": 1, "the rest": 2}, "shares_of_the_highest_filled_state_percent": {"U 5f": 99, "O 2p": 1}, "shares_of_the_lowest_empty_state_percent": {"U 5f": 93, "O 2p": 2, "Ba 5d": 2, "U 6d": 1, "the rest": 3}}, "ground_state": {"method": "r²SCAN+U", "program": "dft", "energy_above_hull_meV_per_atom": 4, "magnetic_order": "antiferromagnetic"}, "notes_on_the_results": {"notes": ["The highest energy at which Ba 5p holds most of the states is −11.73 eV, and the next band begins 6.70 eV above that.", "The remaining notes are on the crystal's structure and ground state.", "The electrons with a U may settle in several states, and this is the lowest that a search found in this cell."]}, "run_times": {"this_property": ["r²SCAN+U single point with density of states, 2 runs (24 atoms, 100 k-points, 900-point k-mesh for the density of states, spin-polarised): 65 to 70 s each on 16 vCPUs (AMD EPYC).", "Of these, the runs added for the analysis of the shells (methods run: r²SCAN+U) used 19 vCPU-minutes.", "Of these, the runs added for the analysis of the band edges (methods run: r²SCAN+U) used 17 vCPU-minutes.", "A calculation may also rest on runs that weren't added for it."]}}